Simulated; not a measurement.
{"formula": "ZrFe10Si2", "space_group": "Immm", "property": "plasma frequency and Fermi velocity", "method": {"name": "r²SCAN", "program": "The DFT code and BoltzTraP2 26.3.1", "known_error": "In our tests on 28 metals, its plasma frequencies missed the measured ones by 13% in the median and were mostly too high, most of all in the magnets Fe and FeSn, at 1.7 and 2.6 times the measured."}, "notes": ["BoltzTraP2 interpolated the bands from 1462 irreducible k-points. The sums over the Fermi surface are at 300 K, without spin–orbit coupling. The plasma frequency is Drude's, unscreened. All electrons are taken to have one mean free path λ, which isn't calculated. Correlations that make electrons heavier are left out.", "These are the figures of the magnetic order that is given, and can change much with that order.", "The remaining notes are on the crystal's structure and ground state.", "r²SCAN puts the magnetic metals Cr, Fe and Co too low in energy beside many of their compounds, so one that has been made can seem unstable, most of all where that element is among its competing phases.", "r²SCAN can give a metal moments that are too large, or that the real one lacks, and can choose the wrong order."], "values": {"plasma_frequency_eV": 3.37, "rms_fermi_velocity_1e5_m_per_s": 3.19, "resistivity_times_mean_free_path_1e-16_ohm_m2": 15.9, "lowest_plasma_frequency_eV": 3.09, "highest_plasma_frequency_eV": 3.53, "resistivity_times_mean_free_path_along_best_axis_1e-16_ohm_m2": 14.5, "resistivity_times_mean_free_path_along_worst_axis_1e-16_ohm_m2": 17.0, "spin_polarisation_of_current_percent": 49}, "structure": {"cell": {"a": 4.745, "b": 8.249, "c": 8.304}, "sites": [["Zr", "2a", 0, 0, 0], ["Fe", "4g", 0, 0.3535, 0], ["Fe", "4h", 0, 0.2977, 0.5], ["Fe", "4i", 0, 0, 0.3583], ["Fe", "8k", 0.25, 0.25, 0.25], ["Si", "4j", 0.5, 0, 0.229]], "relaxed_in": "r²SCAN", "starting_structure": "a calculated one, made by putting other elements into a structure from the Materials Project or the Crystallography Open Database and relaxing it with the learned potential PET-OMat"}, "ground_state": {"method": "r²SCAN", "program": "dft", "energy_above_hull_meV_per_atom": 37, "magnetic_order": "ferrimagnetic"}, "notes_on_the_results": {"notes": ["The plasma frequency is 3.53 eV along c, 3.48 along b and 3.09 along a, with a root mean square of 3.37.", "The resistivity times λ is 14.5 × 10⁻¹⁶ Ω m² along c, 16.5 along b and 17.0 along a, with a harmonic mean of 15.9.", "The mean plasma frequency is 2.91 eV for the majority spin and 1.70 eV for the minority spin, which add in squares. In these sums the two spins have 0.21 and 0.32 states per eV and atom, with root-mean-square velocities of 4.37 and 2.07 × 10⁵ m/s. With one relaxation time, the current's spin polarisation is 49%, in favour of the majority spin."]}, "run_times": {"this_property": ["r²SCAN single point with band energies, 12 runs (13 atoms, 540 k-points, spin-polarised): from 26 s (bands at 292 k-points) to 1.9 min (bands at 320 k-points) on 16 vCPUs, summing to 12 min.", "BoltzTraP2, band interpolation and Boltzmann transport, 4 runs (13 atoms, 14 bands): from 5 s (89 irreducible k-points) to 19 s (1,462 irreducible k-points) on 4 vCPUs (Intel Xeon), summing to 39 s.", "Together these used 3.4 vCPU-hours."]}}